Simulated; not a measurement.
{"fragment": "Ru(CO)2", "formula": "RuC2O2", "covered_by": "O*, 10 in the cell, or 9.8 a nm²", "face": "Ru(0001)", "about": "Part of a network of reactions for the thermal atomic layer deposition of Ru on itself. The slab was cut from the crystal at rev-vdW-DF2's lattice (a = 2.711, c = 4.276 Å), and is 6.4 Å thick, with its lowest 50% of atoms held. In rev-vdW-DF2's tests of this slab with Cl, CO and an adatom, a finer k-mesh than the energies' moved an energy of adsorption by up to 0.01 eV (0.5%), a wider cell (where the site was the same) by 0.01 eV (0.6%), and more held layers by 0.07 eV (3.3%), where the percentages are of those energies' mean size.", "method": "Plane-wave PAW DFT in our DFT code. rev-vdW-DF2 made the structures and vibrations, from starts that learned potentials proposed, and r²SCAN+rVV10, optB88-vdW and RPBE are single points on those structures. optB88-vdW is close kin to rev-vdW-DF2, so their agreement shows little. RPBE has no dispersion, so it binds large fragments too weakly, to the slab and to each other. A star marks what is adsorbed. Energies are electronic, with no zero-point energy unless they say so. PET-MAD ran with D3 dispersion. The slab is Ru64, with its lowest 32 atoms held, in a cell of 1.02 nm² by 22.5 Å, with a dipole correction. Its k-mesh is 2×2 shifted for structures and 3×3 shifted for energies, which are extrapolated from a Gaussian smearing of 0.2 eV. Each energy had a search for lower electronic states. rev-vdW-DF2's also tested for a magnet, and the other methods have spin only where it found one. In a bond or a structure the slab's atoms are marked (s) and the layer's (l), and z is from the slab's highest atom under the layer alone. Atoms count as bonded within 1.22 times the sum of their covalent radii plus 0.1 Å, and hollows of different stacking aren't told apart. Wavenumbers are with the slab held still, so by the reduced mass the stretch of a bond to one of its atoms is too low, by up to about half where that atom is much the lighter. The layer is held still too, so the stretch of a heavy atom's bond to one of its light atoms can be several times too low. The layer's copies are spectators, and whatever the equation names is added to them. Every structure has that same count, which stay whole on the slab but are arranged anew, and its energy is taken against the layer alone, as its own search arranged it, which needn't be the lowest way. What is added can squeeze the spectators into the rest of a small cell, which can cost more than on a wide face at this coverage. Only a metal atom that is added, bare or in a complex, may bond to spectators, and not if one of its ligands is their like. Any other bond to one counts as another species, and so as another step. Whether such a layer would form, or last at a process's temperature, isn't tested here.", "the_layer_alone_in_rev-vdW-DF2": {"copies_by_their_bonds": {"O to 3 Ru": 10}}, "known_errors": ["Against 9 binding energies of H, O and small molecules on Ru, Rh and Ir, derived from measurements, the mean absolute error was 0.33 eV (29% of the mean size) in rev-vdW-DF2, 0.49 (43%) in r²SCAN+rVV10, 0.33 (29%) in optB88-vdW and 0.29 (25%) in RPBE. In rev-vdW-DF2, all of them were too strong. RPBE's error is mostly that of NH₃ and two alkanes, which it binds too weakly or not at all. In rev-vdW-DF2, 7 differences between them of over 0.2 eV (0.61 on average) were 25% off, and 100% had the right sign. So rev-vdW-DF2 missed our pass mark (0.2 eV and 25%, with differences under 50% off and 85% right in sign). Trends between faces are barely tested. No measured case had a halogen, a precursor or a large ligand, or was on Mo or a compound.", "In all 26 whole reactions that were checked against tabulated enthalpies (of metal halides, carbonyls and RuO₄), all four methods put the way from the gaseous precursor to the film too far uphill, by a mean 1.6 to 1.9 eV a molecule (47% to 57% of the mean size). Their spread doesn't show this error, and how it's shared among the steps is unknown.", "That check is of clean faces. Among spectators only two values were checked, water's binding among O on Ru and CO's barrier to burning among O on Rh (with 0.44 of a layer, against the measured 0.5), and the mean absolute error was 0.18 eV (20% of the mean size) in rev-vdW-DF2, 0.33 (37%) in r²SCAN+rVV10, 0.18 (21%) in optB88-vdW and 0.27 (30%) in RPBE. These are too few for a pass.", "A lower arrangement may exist. A fragment that is no step's reactant has seldom had such a start.", "Of 161 random states and tops on covered faces, a search twice as long from another seed found one lower by over 0.1 eV for 29 (18%), by 1.12 eV at most, and only a higher one for 25. It found one for 1 of the 2 that had none.", "In 14 random cases with no spin in the narrower cells, VASP's r²SCAN+rVV10 gave the saddles' heights over their two ends within 0.008 eV of this program's on average (1.0% of their mean size), and 0.04 eV at worst."], "search": "The learned potential PET-MAD relaxed 56 starts, and then 32 changes to the lowest. Another learned potential relaxed the lowest again. DFT relaxed 5 of the proposed structures.", "reaction": "Ru(solid) + 2 CH4(g) + 2 H2O(g) → Ru(CO)2* + 6 H2(g)", "its_energy_eV": {"covered": {"rev-vdW-DF2": 3.87, "r²SCAN+rVV10": 4.09, "optB88-vdW": 3.52, "RPBE": 4.58, "range": "1.06 eV, 26% of their mean size (0.57 eV without RPBE)", "signs": "agree"}, "clean": {"rev-vdW-DF2": 2.8, "r²SCAN+rVV10": 3.03, "optB88-vdW": 2.7, "RPBE": 3.82}}, "rise_from_the_clean_face_eV": {"rev-vdW-DF2": 1.08, "r²SCAN+rVV10": 1.06, "optB88-vdW": 0.82, "RPBE": 0.76, "range": "0.32 eV, 34% of their mean size (0.26 eV without RPBE)", "signs": "agree"}, "in_rev-vdW-DF2": {"bonded": "Ru to 2 Ru; Ru to a spectator's O (×2)", "bonded_on_the_clean_face": "Ru to 3 Ru; C to 2 Ru; O to 1 Ru; C to 3 Ru", "bonds_to_the_slab_Å": {"Ru1–Ru(s)": [2.7, 2.83]}, "own_bonds_Å": {"Ru1–C2": 1.85, "C2–O3": 1.15, "Ru1–C4": 1.84, "C4–O5": 1.16}, "bader_charge_e": 0.55, "bader_charges_e": {"Ru1": 0.8, "C2": 0.97, "O3": -1.08, "C4": 0.94, "O5": -1.08}, "work_function_eV": {"the_layer_alone": 6.38, "with_it": 5.96}, "wavenumbers_cm-1": "63 67 80 100 106 133 158 456 470 501 513 519 630 1970 2027", "to_the_nearest_spectators_Å": ["Ru1–O(l) 2.16", "Ru1–O(l) 2.22", "C2–O(l) 2.99"], "structure_Å": "Ru1 0.00 0.00 2.34; C2 -0.54 -1.50 3.29; O3 -0.86 -2.41 3.92; C4 1.68 -0.25 3.07; O5 2.72 -0.44 3.53; Ru(s) -0.86 1.01 -0.16; Ru(s) 0.59 -1.22 0.00; O(l) 0.52 1.74 1.17; O(l) -1.99 0.28 1.40; O(l) -2.16 -2.79 1.14"}, "notes_on_the_results": {"doubts": ["Ru(CO)2* on the clean face has a ligand that touches its Ru only by another atom than the usual C, which is 2.55 Å away."]}, "run_times": ["a search for a fragment's layers with the learned potential PET-MAD (82 atoms): 707 s on 16 vCPUs (AMD EPYC).", "anneals by molecular dynamics, and relaxations with a learned potential, and not DFT (74 atoms): 107 s on one shared H100.", "relaxations with a learned potential, and not DFT, 2 runs (74 to 79 atoms): 1 to 2 s each on one shared H100.", "rev-vdW-DF2 relaxation of a slab in our DFT code, 9 runs (74 to 79 atoms): 36 to 785 s each on 16 vCPUs (AMD EPYC, Intel Xeon).", "rev-vdW-DF2 single point on a slab in our DFT code, with a search for lower electronic states, 3 runs (74 to 79 atoms): 18 to 366 s each on 16 vCPUs (AMD EPYC, Intel Xeon).", "a search for a fragment's poses with the learned potential PET-MAD (69 atoms): 247 s on 16 vCPUs (AMD EPYC).", "a search for a fragment's poses among spectators with the learned potential PET-MAD (79 atoms): 221 s on 16 vCPUs (Intel Xeon).", "r²SCAN+rVV10 single point on a slab in our DFT code, with a search for lower electronic states, 2 runs (74 to 79 atoms): 125 to 175 s each on 16 vCPUs (AMD EPYC, Intel Xeon).", "optB88-vdW single point on a slab in our DFT code, with a search for lower electronic states, 2 runs (74 to 79 atoms): 40 to 60 s each on 16 vCPUs (AMD EPYC).", "RPBE single point on a slab in our DFT code, with a search for lower electronic states, 2 runs (74 to 79 atoms): 33 to 122 s each on 16 vCPUs (AMD EPYC, Intel Xeon).", "rev-vdW-DF2 force constants of an adsorbate by finite differences in our DFT code (79 atoms): 478 s on 16 vCPUs (AMD EPYC)."]}